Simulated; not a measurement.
{"formula": "Sr4As3", "space_group": "I-43d", "property": "optical response and colour of a metal", "method": {"name": "r²SCAN+rVV10", "program": "dft", "known_error": "In our tests on 21 metals, its reflectance near 633 nm missed the measured one by 4 percentage points in the median, but by 19 to 28 in copper, TiN and AuAl₂, and in an earlier test by 38 in VN."}, "notes": ["The spectrum is that of independent particles, without local fields or spin–orbit coupling. The free electrons' damping isn't calculated, but taken as 0.1 eV. The transitions between bands are smeared by 0.1 eV, and their lifetimes, which would smooth peaks and dips, are left out.", "A reflectance is a flat surface's at normal incidence, and the colour is that of its mirror reflection in daylight. They and ε are means over polarisations. The film is free-standing and has that mean ε, and the sunlight is AM1.5G. The sphere is far smaller than the wavelength, and a value for a range is a mean over photon energy.", "The lowest plasmon is taken as the first energy at which ε₁ rises through zero with an ε₂ under 2, or under 5 if that zero is sharp. The strongest peak of energy loss can lie far higher. Over 8 eV ε₁ often grazes zero, so the plasmon can be many eV wide, and another zero could have counted. Its energy hasn't been tested against measurement."], "structure": {"cell": {"a": 9.413}, "sites": [["Sr", "16c", 0.0703, 0.0703, 0.0703], ["As", "12a", 0.375, 0, 0.25]], "relaxed_in": "r²SCAN+rVV10", "starting_structure": "a calculated one from the Alexandria database"}, "values": {"unscreened_plasma_energy_of_free_electrons_eV": 1.67, "lowest_plasmon_eV": 11.44, "interband_onset_eV": null, "reflectance_percent": {"450 nm": 35, "550 nm": 21, "633 nm": 16, "650 nm": 15}, "permittivity_at_633_nm": {"ε1": 5.4, "ε2": 0.2}, "interband_ε2": {"0.5 eV": 26, "0.75 eV": 8.5, "1 eV": 8.2, "1.25 eV": 3.4, "1.5 eV": 0.95, "2 eV": 0.17, "3 eV": 11, "5 eV": 9.1}, "colour_CIELAB": {"L*": 53, "a*": 0, "b*": -20, "C*": 20}, "sunlight_absorbed_by_an_opaque_piece_percent": 72, "daylight_through_a_10_nm_film_percent": 86, "absorption_of_a_small_sphere_in_water_um2_per_um3": {"400 to 700 nm": 3.7, "700 to 1350 nm": 13}, "mean_interband_ε2_from_800_to_2500_nm": 7.1}, "ground_state": {"method": "r²SCAN+rVV10", "program": "dft", "energy_above_hull_meV_per_atom": 44, "magnetic_order": "none"}, "notes_on_the_results": {"notes": ["The mean ε₁ first rises through zero at 1.38 eV, but with an ε₂ of 2.2 that is too damped to count as a plasmon. With such a loss a zero counts only if its width is under a fifth of its energy, and this one's width is 0.48 eV. The lowest zero that is sharp, or has little loss, is the plasmon at 11.44 eV.", "Up to 8 eV, the mean ε₂ of the transitions between bands has local peaks of 11 at 3.0 eV and 9.6 at 5.1 eV. It is already over 1 at 0.3 eV, the lowest energy that is looked at, so no onset is given. But it falls under 1 higher up. Counting only energies below 5 eV, it stays there longest from 1.50 eV, and that stretch ends at 2.54 eV. A clear window, in which it stays under 1 just above the plasmon, is looked for only where the plasmon lies under 5 eV.", "Between 0.5 and 5 eV, a small sphere of it in water absorbs with its most prominent peak at 1.22 eV, where its cross-section for each volume is 27 μm² per μm³ and ε is −1.5 + 3.9i. By 5 eV that cross-section has risen further, to 36. The sphere's plasmon needs ε₁ near −3.5 and a small ε₂.", "The remaining notes are on the crystal's structure and ground state.", "The crystal lies 44 meV per atom above another structure of this formula, a measured one (COD 8103902) in space group Pbam."]}, "run_times": {"this_property": ["r²SCAN+rVV10 single point with independent-particle optics (14 atoms, 6×6×6 k-mesh, 239 bands, k·p interpolation between the k-points): 2.6 min on 4 vCPUs (Intel Xeon)."]}}